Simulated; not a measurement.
{"series": "On surfaces of AlF₃, a metal atom takes 1 C₂H₅ in exchange for the surface's halide", "what_changes": "the face or the site", "about": "These values are gathered from the members' own records, and the series may have further members that aren't given here. A pair of members is compared in the methods that have both. The methods disagree on it if two put it in opposite orders, each by more than any stated margin, and it's otherwise too close to tell if one is within that margin. Signs are counted likewise. A percentage is null where the mean size is within the margin. Agreement between methods doesn't show that they're right.", "quantities": [{"quantity": "the energy to take up the last ligand from its acid, in eV", "methods_and_checks": ["A model of a step in thermal atomic layer etching. Materials and reagents are varied systematically, so this pair needn't be a known or workable etch. Each value is the energy of its equation's right side less the left, so a large positive one is a very unfavourable step. What isn't in square brackets is a gas. Each gas is the one written molecule, though some would condense or form dimers, as those of Al and Ga do strongly. Plane-wave PAW DFT, with no zero-point terms. Learned potentials proposed the structures, r²SCAN+rVV10 converged them, and any other method is a single point on those. RPBE has no dispersion term, so can put a state that dispersion binds, as it does a large adsorbed molecule, far too high. This sort missed our check against the temperatures at which chlorosilanes and TiCl₄ begin to etch fluoride powders, which tests only an order. Over 17 cases, the energy of an atom's whole removal from one flat face in r²SCAN+rVV10 put 28 of 38 like pairs (74%) in the measured order, where the mark was 75% and chance gives 50%. Those cases rest on seven slabs, and no other ligand or sort of surface was tested. With two or more ligands on the atom, one search alone can miss a far lower form. "], "members": [{"member": "amorphous AlF₃", "note": "[surface] + C₂H₆ → [Al with 1 C₂H₅] + HF. Its own record lists a doubt.", "r²SCAN+rVV10": 2.01, "HSE06-D3(BJ)": 1.85, "rev-vdW-DF2": 1.86, "RPBE": 1.96, "ωB97M-V": 1.91}, {"member": "α-AlF₃(01-12) at its fivefold site", "note": "[surface] + C₂H₆ → [Al with 1 C₂H₅] + HF. By a learned potential, the surface with 1 C₂H₅ on its Al atom and 1 F fewer is metastable by about 0.6 eV.", "r²SCAN+rVV10": 2.62, "HSE06-D3(BJ)": 2.54, "rev-vdW-DF2": 2.52, "RPBE": 2.93, "ωB97M-V": 2.56}, {"member": "α-AlF₃(01-12) at its sixfold site", "note": "[surface] + C₂H₆ → [Al with 1 C₂H₅] + HF.", "r²SCAN+rVV10": 2.07, "HSE06-D3(BJ)": 1.96, "rev-vdW-DF2": 1.98, "RPBE": 2.33, "ωB97M-V": 1.98}, {"member": "α-AlF₃(01-12) with one added AlF₃ unit", "note": "[surface] + C₂H₆ → [Al with 1 C₂H₅] + HF.", "r²SCAN+rVV10": 1.96, "HSE06-D3(BJ)": 1.79, "rev-vdW-DF2": 1.81, "RPBE": 1.84, "ωB97M-V": 1.85}, {"member": "α-AlF₃(11-20)", "note": "[surface] + C₂H₆ → [Al with 1 C₂H₅] + HF.", "r²SCAN+rVV10": 1.88, "HSE06-D3(BJ)": 1.74, "rev-vdW-DF2": 1.77, "RPBE": 2.05, "ωB97M-V": 1.78}], "agreement": {"margin": 0.03, "all methods but RPBE": {"on_each_member's_sign": {"agree": 5, "disagree": 0}, "on_each_pair's_order": {"agree": 10, "disagree": 0}}, "all methods": {"on_each_member's_sign": {"agree": 5, "disagree": 0}, "on_each_pair's_order": {"agree": 8, "disagree": 2}}, "HSE06-D3(BJ) against r²SCAN+rVV10": {"on_each_member's_sign": {"agree": 5, "disagree": 0}, "on_each_pair's_order": {"agree": 10, "disagree": 0}, "mean_difference": -0.132, "mean_absolute_difference_as_percent_of_the_mean_size": 6.3, "mean_absolute_difference_in_changes_between_members_as_percent_of_their_mean_size": 14.5}, "rev-vdW-DF2 against r²SCAN+rVV10": {"on_each_member's_sign": {"agree": 5, "disagree": 0}, "on_each_pair's_order": {"agree": 10, "disagree": 0}, "mean_difference": -0.12, "mean_absolute_difference_as_percent_of_the_mean_size": 5.7, "mean_absolute_difference_in_changes_between_members_as_percent_of_their_mean_size": 10.7}, "ωB97M-V against r²SCAN+rVV10": {"on_each_member's_sign": {"agree": 5, "disagree": 0}, "on_each_pair's_order": {"agree": 10, "disagree": 0}, "mean_difference": -0.092, "mean_absolute_difference_as_percent_of_the_mean_size": 4.4, "mean_absolute_difference_in_changes_between_members_as_percent_of_their_mean_size": 6.9}, "RPBE against r²SCAN+rVV10": {"on_each_member's_sign": {"agree": 5, "disagree": 0}, "on_each_pair's_order": {"agree": 8, "disagree": 2}, "mean_difference": 0.114, "mean_absolute_difference_as_percent_of_the_mean_size": 8.6, "mean_absolute_difference_in_changes_between_members_as_percent_of_their_mean_size": 73.6}}}, {"quantity": "the energy for the atom to leave with its ligands, in eV", "methods_and_checks": ["A model of a step in thermal atomic layer etching. Materials and reagents are varied systematically, so this pair needn't be a known or workable etch. Each value is the energy of its equation's right side less the left, so a large positive one is a very unfavourable step. What isn't in square brackets is a gas. Each gas is the one written molecule, though some would condense or form dimers, as those of Al and Ga do strongly. Plane-wave PAW DFT, with no zero-point terms. Learned potentials proposed the structures, r²SCAN+rVV10 converged them, and any other method is a single point on those. RPBE has no dispersion term, so can put a state that dispersion binds, as it does a large adsorbed molecule, far too high. This sort missed our check against the temperatures at which chlorosilanes and TiCl₄ begin to etch fluoride powders, which tests only an order. Over 17 cases, the energy of an atom's whole removal from one flat face in r²SCAN+rVV10 put 28 of 38 like pairs (74%) in the measured order, where the mark was 75% and chance gives 50%. Those cases rest on seven slabs, and no other ligand or sort of surface was tested. With two or more ligands on the atom, one search alone can miss a far lower form. "], "members": [{"member": "amorphous AlF₃", "note": "[Al with 1 C₂H₅] → [vacancy] + AlF₂(C₂H₅). Its own record lists a doubt.", "r²SCAN+rVV10": 4.25, "HSE06-D3(BJ)": 3.82, "rev-vdW-DF2": 3.58, "RPBE": 2.22, "ωB97M-V": 4.08}, {"member": "α-AlF₃(01-12) at its fivefold site", "note": "[Al with 1 C₂H₅] → [vacancy] + AlF₂(C₂H₅). By a learned potential, the surface with 1 C₂H₅ on its Al atom and 1 F fewer is metastable by about 0.6 eV. In r²SCAN+rVV10 the vacancy can heal by 0.7 eV.", "r²SCAN+rVV10": 4.94, "HSE06-D3(BJ)": 4.42, "rev-vdW-DF2": 3.99, "RPBE": 2.05, "ωB97M-V": 4.7}, {"member": "α-AlF₃(01-12) at its sixfold site", "note": "[Al with 1 C₂H₅] → [vacancy] + AlF₂(C₂H₅). In r²SCAN+rVV10 the vacancy can heal by 0.8 eV.", "r²SCAN+rVV10": 5.56, "HSE06-D3(BJ)": 5.07, "rev-vdW-DF2": 4.6, "RPBE": 2.74, "ωB97M-V": 5.34}, {"member": "α-AlF₃(01-12) with one added AlF₃ unit", "note": "[Al with 1 C₂H₅] → [vacancy] + AlF₂(C₂H₅).", "r²SCAN+rVV10": 3.42, "HSE06-D3(BJ)": 3.13, "rev-vdW-DF2": 2.8, "RPBE": 1.72, "ωB97M-V": 3.26}, {"member": "α-AlF₃(11-20)", "note": "[Al with 1 C₂H₅] → [vacancy] + AlF₂(C₂H₅). In r²SCAN+rVV10 the vacancy can heal by 0.9 eV.", "r²SCAN+rVV10": 4.26, "HSE06-D3(BJ)": 3.9, "rev-vdW-DF2": 3.51, "RPBE": 1.93, "ωB97M-V": 4.07}], "agreement": {"margin": 0.03, "all methods but RPBE": {"on_each_member's_sign": {"agree": 5, "disagree": 0}, "on_each_pair's_order": {"agree": 9, "disagree": 1}}, "all methods": {"on_each_member's_sign": {"agree": 5, "disagree": 0}, "on_each_pair's_order": {"agree": 8, "disagree": 2}}, "HSE06-D3(BJ) against r²SCAN+rVV10": {"on_each_member's_sign": {"agree": 5, "disagree": 0}, "on_each_pair's_order": {"agree": 9, "disagree": 0, "too_close_to_tell": 1}, "mean_difference": -0.418, "mean_absolute_difference_as_percent_of_the_mean_size": 9.3, "mean_absolute_difference_in_changes_between_members_as_percent_of_their_mean_size": 11.9}, "rev-vdW-DF2 against r²SCAN+rVV10": {"on_each_member's_sign": {"agree": 5, "disagree": 0}, "on_each_pair's_order": {"agree": 9, "disagree": 0, "too_close_to_tell": 1}, "mean_difference": -0.79, "mean_absolute_difference_as_percent_of_the_mean_size": 17.6, "mean_absolute_difference_in_changes_between_members_as_percent_of_their_mean_size": 19.3}, "ωB97M-V against r²SCAN+rVV10": {"on_each_member's_sign": {"agree": 5, "disagree": 0}, "on_each_pair's_order": {"agree": 9, "disagree": 0, "too_close_to_tell": 1}, "mean_difference": -0.196, "mean_absolute_difference_as_percent_of_the_mean_size": 4.4, "mean_absolute_difference_in_changes_between_members_as_percent_of_their_mean_size": 4.2}, "RPBE against r²SCAN+rVV10": {"on_each_member's_sign": {"agree": 5, "disagree": 0}, "on_each_pair's_order": {"agree": 8, "disagree": 1, "too_close_to_tell": 1}, "mean_difference": -2.35, "mean_absolute_difference_as_percent_of_the_mean_size": 52.5, "mean_absolute_difference_in_changes_between_members_as_percent_of_their_mean_size": 63.8}}}, {"quantity": "the energy of the whole removal from this site, in eV", "methods_and_checks": ["A model of a step in thermal atomic layer etching. Materials and reagents are varied systematically, so this pair needn't be a known or workable etch. Each value is the energy of its equation's right side less the left, so a large positive one is a very unfavourable step. What isn't in square brackets is a gas. Each gas is the one written molecule, though some would condense or form dimers, as those of Al and Ga do strongly. Plane-wave PAW DFT, with no zero-point terms. Learned potentials proposed the structures, r²SCAN+rVV10 converged them, and any other method is a single point on those. RPBE has no dispersion term, so can put a state that dispersion binds, as it does a large adsorbed molecule, far too high. This sort missed our check against the temperatures at which chlorosilanes and TiCl₄ begin to etch fluoride powders, which tests only an order. Over 17 cases, the energy of an atom's whole removal from one flat face in r²SCAN+rVV10 put 28 of 38 like pairs (74%) in the measured order, where the mark was 75% and chance gives 50%. Those cases rest on seven slabs, and no other ligand or sort of surface was tested. With two or more ligands on the atom, one search alone can miss a far lower form. "], "members": [{"member": "amorphous AlF₃", "note": "[surface] + C₂H₆ → [vacancy] + AlF₂(C₂H₅) + HF. Its own record lists a doubt.", "r²SCAN+rVV10": 6.26, "HSE06-D3(BJ)": 5.66, "rev-vdW-DF2": 5.44, "RPBE": 4.17, "ωB97M-V": 5.99}, {"member": "α-AlF₃(01-12) at its fivefold site", "note": "[surface] + C₂H₆ → [vacancy] + AlF₂(C₂H₅) + HF. In r²SCAN+rVV10 the vacancy can heal by 0.7 eV.", "r²SCAN+rVV10": 7.56, "HSE06-D3(BJ)": 6.96, "rev-vdW-DF2": 6.52, "RPBE": 4.98, "ωB97M-V": 7.26}, {"member": "α-AlF₃(01-12) at its sixfold site", "note": "[surface] + C₂H₆ → [vacancy] + AlF₂(C₂H₅) + HF. In r²SCAN+rVV10 the vacancy can heal by 0.8 eV.", "r²SCAN+rVV10": 7.63, "HSE06-D3(BJ)": 7.03, "rev-vdW-DF2": 6.57, "RPBE": 5.06, "ωB97M-V": 7.32}, {"member": "α-AlF₃(01-12) with one added AlF₃ unit", "note": "[surface] + C₂H₆ → [vacancy] + AlF₂(C₂H₅) + HF.", "r²SCAN+rVV10": 5.38, "HSE06-D3(BJ)": 4.92, "rev-vdW-DF2": 4.61, "RPBE": 3.56, "ωB97M-V": 5.11}, {"member": "α-AlF₃(11-20)", "note": "[surface] + C₂H₆ → [vacancy] + AlF₂(C₂H₅) + HF. In r²SCAN+rVV10 the vacancy can heal by 0.9 eV.", "r²SCAN+rVV10": 6.15, "HSE06-D3(BJ)": 5.64, "rev-vdW-DF2": 5.28, "RPBE": 3.98, "ωB97M-V": 5.85}], "agreement": {"margin": 0.03, "all methods but RPBE": {"on_each_member's_sign": {"agree": 5, "disagree": 0}, "on_each_pair's_order": {"agree": 9, "disagree": 0, "too_close_to_tell": 1}}, "all methods": {"on_each_member's_sign": {"agree": 5, "disagree": 0}, "on_each_pair's_order": {"agree": 9, "disagree": 0, "too_close_to_tell": 1}}, "HSE06-D3(BJ) against r²SCAN+rVV10": {"on_each_member's_sign": {"agree": 5, "disagree": 0}, "on_each_pair's_order": {"agree": 9, "disagree": 0, "too_close_to_tell": 1}, "mean_difference": -0.554, "mean_absolute_difference_as_percent_of_the_mean_size": 8.4, "mean_absolute_difference_in_changes_between_members_as_percent_of_their_mean_size": 6.3}, "rev-vdW-DF2 against r²SCAN+rVV10": {"on_each_member's_sign": {"agree": 5, "disagree": 0}, "on_each_pair's_order": {"agree": 10, "disagree": 0}, "mean_difference": -0.912, "mean_absolute_difference_as_percent_of_the_mean_size": 13.8, "mean_absolute_difference_in_changes_between_members_as_percent_of_their_mean_size": 13.5}, "ωB97M-V against r²SCAN+rVV10": {"on_each_member's_sign": {"agree": 5, "disagree": 0}, "on_each_pair's_order": {"agree": 10, "disagree": 0}, "mean_difference": -0.29, "mean_absolute_difference_as_percent_of_the_mean_size": 4.4, "mean_absolute_difference_in_changes_between_members_as_percent_of_their_mean_size": 1.9}, "RPBE against r²SCAN+rVV10": {"on_each_member's_sign": {"agree": 5, "disagree": 0}, "on_each_pair's_order": {"agree": 10, "disagree": 0}, "mean_difference": -2.25, "mean_absolute_difference_as_percent_of_the_mean_size": 34.1, "mean_absolute_difference_in_changes_between_members_as_percent_of_their_mean_size": 33.8}}}, {"quantity": "the energy to take up the last ligand from another reagent, in eV", "methods_and_checks": ["A model of a step in thermal atomic layer etching. Materials and reagents are varied systematically, so this pair needn't be a known or workable etch. Each value is the energy of its equation's right side less the left, so a large positive one is a very unfavourable step. What isn't in square brackets is a gas. Each gas is the one written molecule, though some would condense or form dimers, as those of Al and Ga do strongly. Plane-wave PAW DFT, with no zero-point terms. Learned potentials proposed the structures, r²SCAN+rVV10 converged them, and any other method is a single point on those. RPBE has no dispersion term, so can put a state that dispersion binds, as it does a large adsorbed molecule, far too high. This sort missed our check against the temperatures at which chlorosilanes and TiCl₄ begin to etch fluoride powders, which tests only an order. Over 17 cases, the energy of an atom's whole removal from one flat face in r²SCAN+rVV10 put 28 of 38 like pairs (74%) in the measured order, where the mark was 75% and chance gives 50%. Those cases rest on seven slabs, and no other ligand or sort of surface was tested. With two or more ligands on the atom, one search alone can miss a far lower form. "], "members": [{"member": "amorphous AlF₃", "note": "[surface] + Zn(C₂H₅)₂ → [Al with 1 C₂H₅] + ZnF(C₂H₅). Its own record lists a doubt.", "r²SCAN+rVV10": 0.69, "HSE06-D3(BJ)": 0.63, "rev-vdW-DF2": 0.6, "RPBE": 0.67, "ωB97M-V": 0.65}, {"member": "α-AlF₃(01-12) at its fivefold site", "note": "[surface] + Zn(C₂H₅)₂ → [Al with 1 C₂H₅] + ZnF(C₂H₅). By a learned potential, the surface with 1 C₂H₅ on its Al atom and 1 F fewer is metastable by about 0.6 eV.", "r²SCAN+rVV10": 1.3, "HSE06-D3(BJ)": 1.32, "rev-vdW-DF2": 1.26, "RPBE": 1.65, "ωB97M-V": 1.29}, {"member": "α-AlF₃(01-12) at its sixfold site", "note": "[surface] + Zn(C₂H₅)₂ → [Al with 1 C₂H₅] + ZnF(C₂H₅).", "r²SCAN+rVV10": 0.75, "HSE06-D3(BJ)": 0.74, "rev-vdW-DF2": 0.71, "ωB97M-V": 0.72}, {"member": "α-AlF₃(01-12) with one added AlF₃ unit", "note": "[surface] + Zn(C₂H₅)₂ → [Al with 1 C₂H₅] + ZnF(C₂H₅).", "r²SCAN+rVV10": 0.64, "HSE06-D3(BJ)": 0.57, "rev-vdW-DF2": 0.54, "RPBE": 0.56, "ωB97M-V": 0.59}, {"member": "α-AlF₃(11-20)", "note": "[surface] + Zn(C₂H₅)₂ → [Al with 1 C₂H₅] + ZnF(C₂H₅).", "r²SCAN+rVV10": 0.57, "HSE06-D3(BJ)": 0.52, "rev-vdW-DF2": 0.5, "RPBE": 0.76, "ωB97M-V": 0.52}]}, {"quantity": "the energy of the whole removal from this site by that reagent, in eV", "methods_and_checks": ["A model of a step in thermal atomic layer etching. Materials and reagents are varied systematically, so this pair needn't be a known or workable etch. Each value is the energy of its equation's right side less the left, so a large positive one is a very unfavourable step. What isn't in square brackets is a gas. Each gas is the one written molecule, though some would condense or form dimers, as those of Al and Ga do strongly. Plane-wave PAW DFT, with no zero-point terms. Learned potentials proposed the structures, r²SCAN+rVV10 converged them, and any other method is a single point on those. RPBE has no dispersion term, so can put a state that dispersion binds, as it does a large adsorbed molecule, far too high. This sort missed our check against the temperatures at which chlorosilanes and TiCl₄ begin to etch fluoride powders, which tests only an order. Over 17 cases, the energy of an atom's whole removal from one flat face in r²SCAN+rVV10 put 28 of 38 like pairs (74%) in the measured order, where the mark was 75% and chance gives 50%. Those cases rest on seven slabs, and no other ligand or sort of surface was tested. With two or more ligands on the atom, one search alone can miss a far lower form. "], "members": [{"member": "amorphous AlF₃", "note": "[surface] + Zn(C₂H₅)₂ → [vacancy] + AlF₂(C₂H₅) + ZnF(C₂H₅). Its own record lists a doubt.", "r²SCAN+rVV10": 4.94, "HSE06-D3(BJ)": 4.44, "rev-vdW-DF2": 4.18, "RPBE": 2.89, "ωB97M-V": 4.73}, {"member": "α-AlF₃(01-12) at its fivefold site", "note": "[surface] + Zn(C₂H₅)₂ → [vacancy] + AlF₂(C₂H₅) + ZnF(C₂H₅). In r²SCAN+rVV10 the vacancy can heal by 0.7 eV.", "r²SCAN+rVV10": 6.24, "HSE06-D3(BJ)": 5.75, "rev-vdW-DF2": 5.25, "RPBE": 3.7, "ωB97M-V": 6.0}, {"member": "α-AlF₃(01-12) at its sixfold site", "note": "[surface] + Zn(C₂H₅)₂ → [vacancy] + AlF₂(C₂H₅) + ZnF(C₂H₅). In r²SCAN+rVV10 the vacancy can heal by 0.8 eV.", "r²SCAN+rVV10": 6.31, "HSE06-D3(BJ)": 5.82, "rev-vdW-DF2": 5.3, "RPBE": 3.78, "ωB97M-V": 6.06}, {"member": "α-AlF₃(01-12) with one added AlF₃ unit", "note": "[surface] + Zn(C₂H₅)₂ → [vacancy] + AlF₂(C₂H₅) + ZnF(C₂H₅).", "r²SCAN+rVV10": 4.06, "HSE06-D3(BJ)": 3.71, "rev-vdW-DF2": 3.34, "RPBE": 2.28, "ωB97M-V": 3.85}, {"member": "α-AlF₃(11-20)", "note": "[surface] + Zn(C₂H₅)₂ → [vacancy] + AlF₂(C₂H₅) + ZnF(C₂H₅). In r²SCAN+rVV10 the vacancy can heal by 0.9 eV.", "r²SCAN+rVV10": 4.83, "HSE06-D3(BJ)": 4.42, "rev-vdW-DF2": 4.01, "RPBE": 2.7, "ωB97M-V": 4.59}], "agreement": {"margin": 0.03, "all methods but RPBE": {"on_each_member's_sign": {"agree": 5, "disagree": 0}, "on_each_pair's_order": {"agree": 9, "disagree": 0, "too_close_to_tell": 1}}, "all methods": {"on_each_member's_sign": {"agree": 5, "disagree": 0}, "on_each_pair's_order": {"agree": 9, "disagree": 0, "too_close_to_tell": 1}}, "HSE06-D3(BJ) against r²SCAN+rVV10": {"on_each_member's_sign": {"agree": 5, "disagree": 0}, "on_each_pair's_order": {"agree": 9, "disagree": 0, "too_close_to_tell": 1}, "mean_difference": -0.448, "mean_absolute_difference_as_percent_of_the_mean_size": 8.5, "mean_absolute_difference_in_changes_between_members_as_percent_of_their_mean_size": 6.4}, "rev-vdW-DF2 against r²SCAN+rVV10": {"on_each_member's_sign": {"agree": 5, "disagree": 0}, "on_each_pair's_order": {"agree": 10, "disagree": 0}, "mean_difference": -0.86, "mean_absolute_difference_as_percent_of_the_mean_size": 16.3, "mean_absolute_difference_in_changes_between_members_as_percent_of_their_mean_size": 13.7}, "ωB97M-V against r²SCAN+rVV10": {"on_each_member's_sign": {"agree": 5, "disagree": 0}, "on_each_pair's_order": {"agree": 10, "disagree": 0}, "mean_difference": -0.23, "mean_absolute_difference_as_percent_of_the_mean_size": 4.4, "mean_absolute_difference_in_changes_between_members_as_percent_of_their_mean_size": 1.9}, "RPBE against r²SCAN+rVV10": {"on_each_member's_sign": {"agree": 5, "disagree": 0}, "on_each_pair's_order": {"agree": 10, "disagree": 0}, "mean_difference": -2.21, "mean_absolute_difference_as_percent_of_the_mean_size": 41.8, "mean_absolute_difference_in_changes_between_members_as_percent_of_their_mean_size": 33.8}}}]}